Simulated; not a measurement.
{"series": "Monolayers with Re as an interstitial", "what_changes": "the host", "about": "These values are gathered from the members' own records, and the series may have further members that aren't given here. A pair of members is compared in the methods that have both. The methods disagree on it if two put it in opposite orders, each by more than any stated margin, and it's otherwise too close to tell if one is within that margin. Signs are counted likewise. A percentage is null where the mean size is within the margin. Agreement between methods doesn't show that they're right.", "quantities": [{"quantity": "the neutral defect's formation energy, with every element from its own phase, in eV", "methods_and_checks": ["Plane-wave DFT, of single defects or pairs in free-standing monolayers, in cells of 72 to 252 sites at Γ, with no spin–orbit coupling. Each charge's lowest shape and spin was searched for, and charged cells are corrected to a lone defect. HSE06, r²SCAN+rVV10 and rev-vdW-DF2 are relaxed on their own lattices. The screened hybrid, whose exact exchange follows the sheet's screening, is a single point on HSE06's structure. X_Y is X on a site of Y, v a vacancy, ad an adatom and i an interstitial. The levels missed their lab check, by about 15% of the gap against 12 that were measured on substrates, and ordered those no better than chance. HSE06's type of doping was right in 24 of 26 cases. No formation energy was checked against a measurement."], "members": [{"member": "Re_i in MoS₂", "note": "Its reservoir is a metal that HSE06 suits poorly. At the charge 0 the same atoms were 0.7 eV lower as another defect, in HSE06, which isn't counted.", "HSE06": 5.32, "r²SCAN+rVV10": 5.25, "rev-vdW-DF2": 5.25}, {"member": "Re_i in WSe₂", "note": "Its reservoir is a metal that HSE06 suits poorly. At the charge 0 the same atoms were 1.4 eV lower as another defect, in HSE06, which isn't counted.", "HSE06": 5.98, "r²SCAN+rVV10": 6.0, "rev-vdW-DF2": 5.91}, {"member": "Re_i in MoSe₂", "note": "Its reservoir is a metal that HSE06 suits poorly. At the charge 0 the same atoms were 0.9 eV lower as another defect, in HSE06, which isn't counted.", "HSE06": 5.3, "r²SCAN+rVV10": 5.49, "rev-vdW-DF2": 5.43}, {"member": "Re_i in MoTe₂", "note": "Its reservoir is a metal that HSE06 suits poorly.", "HSE06": 2.55, "r²SCAN+rVV10": 2.84, "rev-vdW-DF2": 2.88}, {"member": "Re_i in HfS₂", "note": "Its reservoir is a metal that HSE06 suits poorly. At the charge 0 the same atoms were 0.1 eV lower as another defect, in HSE06, which isn't counted.", "HSE06": 3.9, "r²SCAN+rVV10": 4.18, "rev-vdW-DF2": 3.83}, {"member": "Re_i in PtSe₂", "note": "Its reservoir is a metal that HSE06 suits poorly. The defect overlaps its images, so this value depends on the cell's size. In r²SCAN+rVV10 it moves by +0.15 eV from Γ to the zone's boundary. At the charge 0, r²SCAN+rVV10 has another shape or spin than HSE06, and rev-vdW-DF2 starts from that. At the charge 0 the same atoms were 0.5 eV lower as another defect, in HSE06, which isn't counted.", "HSE06": 3.23, "r²SCAN+rVV10": 3.35, "rev-vdW-DF2": 3.17}, {"member": "Re_i in SnSe₂", "note": "Its reservoir is a metal that HSE06 suits poorly. At the charge 0 the same atoms were 1.5 eV lower as another defect, in HSE06, which isn't counted.", "HSE06": 1.75, "r²SCAN+rVV10": 2.1, "rev-vdW-DF2": 1.51}], "agreement": {"margin": 0.1, "all methods": {"on_each_member's_sign": {"agree": 7, "disagree": 0}, "on_each_pair's_order": {"agree": 20, "disagree": 0, "too_close_to_tell": 1}}, "r²SCAN+rVV10 against HSE06": {"on_each_member's_sign": {"agree": 7, "disagree": 0}, "on_each_pair's_order": {"agree": 20, "disagree": 0, "too_close_to_tell": 1}, "mean_difference": 0.169, "mean_absolute_difference_as_percent_of_the_mean_size": 4.7, "mean_absolute_difference_in_changes_between_members_as_percent_of_their_mean_size": 9.7}, "rev-vdW-DF2 against HSE06": {"on_each_member's_sign": {"agree": 7, "disagree": 0}, "on_each_pair's_order": {"agree": 20, "disagree": 0, "too_close_to_tell": 1}, "mean_difference": -0.00714, "mean_absolute_difference_as_percent_of_the_mean_size": 3.5, "mean_absolute_difference_in_changes_between_members_as_percent_of_their_mean_size": 10.4}}}, {"quantity": "the (+1/0) level, in eV above the middle of each method's own gap", "methods_and_checks": ["Plane-wave DFT, of single defects or pairs in free-standing monolayers, in cells of 72 to 252 sites at Γ, with no spin–orbit coupling. Each charge's lowest shape and spin was searched for, and charged cells are corrected to a lone defect. HSE06, r²SCAN+rVV10 and rev-vdW-DF2 are relaxed on their own lattices. The screened hybrid, whose exact exchange follows the sheet's screening, is a single point on HSE06's structure. X_Y is X on a site of Y, v a vacancy, ad an adatom and i an interstitial. The levels missed their lab check, by about 15% of the gap against 12 that were measured on substrates, and ordered those no better than chance. HSE06's type of doping was right in 24 of 26 cases. No formation energy was checked against a measurement."], "members": [{"member": "Re_i in MoS₂", "note": "HSE06's gap is 2.22 eV. At the charge 0 the same atoms were 0.7 eV lower as another defect, in HSE06, which isn't counted.", "HSE06": -0.25, "screened hybrid": -0.21, "r²SCAN+rVV10": -0.21, "rev-vdW-DF2": -0.18}, {"member": "Re_i in WSe₂", "note": "HSE06's gap is 2.08 eV. At the charge +1 the same atoms were 1.4 eV lower as another defect, in r²SCAN+rVV10's rough search, which isn't counted. At the charge 0 the same atoms were 1.4 eV lower as another defect, in HSE06, which isn't counted. This interstitial is highly metastable, and pushes one of the host's atoms off its site at only some charges. Each form is the lowest that stayed inside the sheet, so its levels and its stable and mid-gap charges may join different centres, and depend on which forms count.", "HSE06": -0.26, "screened hybrid": -0.31, "r²SCAN+rVV10": -0.33, "rev-vdW-DF2": -0.36}, {"member": "Re_i in MoSe₂", "note": "HSE06's gap is 1.98 eV. At the charge +1 the same atoms were 1.1 eV lower as another defect, in r²SCAN+rVV10's rough search, which isn't counted. At the charge 0 the same atoms were 0.9 eV lower as another defect, in HSE06, which isn't counted.", "HSE06": -0.19, "screened hybrid": -0.12, "r²SCAN+rVV10": -0.17, "rev-vdW-DF2": -0.23}, {"member": "Re_i in MoTe₂", "note": "HSE06's gap is 1.57 eV.", "HSE06": -0.21, "screened hybrid": -0.18, "r²SCAN+rVV10": -0.18, "rev-vdW-DF2": -0.17}, {"member": "Re_i in HfS₂", "note": "HSE06's gap is 2.18 eV. At the charge 0 the same atoms were 0.1 eV lower as another defect, in HSE06, which isn't counted.", "HSE06": 0.36, "screened hybrid": 0.26, "r²SCAN+rVV10": 0.2, "rev-vdW-DF2": 0.2}, {"member": "Re_i in PtSe₂", "note": "HSE06's gap is 1.98 eV. At the charge 0, r²SCAN+rVV10 has another shape or spin than HSE06, and rev-vdW-DF2 starts from that. At the charge 0 the same atoms were 0.5 eV lower as another defect, in HSE06, which isn't counted.", "HSE06": -0.21, "screened hybrid": -0.26, "r²SCAN+rVV10": -0.28, "rev-vdW-DF2": -0.13}, {"member": "Re_i in SnSe₂", "note": "HSE06's gap is 1.52 eV. At the charge 0 the same atoms were 1.5 eV lower as another defect, in HSE06, which isn't counted.", "HSE06": 0.08, "screened hybrid": 0.08, "r²SCAN+rVV10": 0.03, "rev-vdW-DF2": -0.02}], "agreement": {"margin": 0.1, "all methods": {"on_each_member's_sign": {"agree": 6, "disagree": 0, "too_close_to_tell": 1}, "on_each_pair's_order": {"agree": 11, "disagree": 0, "too_close_to_tell": 10}}, "screened hybrid against HSE06": {"on_each_member's_sign": {"agree": 6, "disagree": 0, "too_close_to_tell": 1}, "on_each_pair's_order": {"agree": 11, "disagree": 0, "too_close_to_tell": 10}, "mean_difference": -0.00857, "mean_absolute_difference_as_percent_of_the_mean_size": 21.8, "mean_absolute_difference_in_changes_between_members_as_percent_of_their_mean_size": 30.3}, "r²SCAN+rVV10 against HSE06": {"on_each_member's_sign": {"agree": 6, "disagree": 0, "too_close_to_tell": 1}, "on_each_pair's_order": {"agree": 11, "disagree": 0, "too_close_to_tell": 10}, "mean_difference": -0.0371, "mean_absolute_difference_as_percent_of_the_mean_size": 28.2, "mean_absolute_difference_in_changes_between_members_as_percent_of_their_mean_size": 35.0}, "rev-vdW-DF2 against HSE06": {"on_each_member's_sign": {"agree": 6, "disagree": 0, "too_close_to_tell": 1}, "on_each_pair's_order": {"agree": 11, "disagree": 0, "too_close_to_tell": 10}, "mean_difference": -0.03, "mean_absolute_difference_as_percent_of_the_mean_size": 37.8, "mean_absolute_difference_in_changes_between_members_as_percent_of_their_mean_size": 47.2}}}, {"quantity": "the (0/-1) level, in eV above the middle of each method's own gap", "methods_and_checks": ["Plane-wave DFT, of single defects or pairs in free-standing monolayers, in cells of 72 to 252 sites at Γ, with no spin–orbit coupling. Each charge's lowest shape and spin was searched for, and charged cells are corrected to a lone defect. HSE06, r²SCAN+rVV10 and rev-vdW-DF2 are relaxed on their own lattices. The screened hybrid, whose exact exchange follows the sheet's screening, is a single point on HSE06's structure. X_Y is X on a site of Y, v a vacancy, ad an adatom and i an interstitial. The levels missed their lab check, by about 15% of the gap against 12 that were measured on substrates, and ordered those no better than chance. HSE06's type of doping was right in 24 of 26 cases. No formation energy was checked against a measurement."], "members": [{"member": "Re_i in MoS₂", "note": "HSE06's gap is 2.22 eV. At the charge 0 the same atoms were 0.7 eV lower as another defect, in HSE06, which isn't counted.", "HSE06": 0.87, "screened hybrid": 0.86, "r²SCAN+rVV10": 0.84, "rev-vdW-DF2": 0.88}, {"member": "Re_i in WSe₂", "note": "HSE06's gap is 2.08 eV. At the charge 0 the same atoms were 1.4 eV lower as another defect, in HSE06, which isn't counted. This interstitial is highly metastable, and pushes one of the host's atoms off its site at only some charges. Each form is the lowest that stayed inside the sheet, so its levels and its stable and mid-gap charges may join different centres, and depend on which forms count.", "HSE06": 0.32, "screened hybrid": 0.23, "r²SCAN+rVV10": 0.33, "rev-vdW-DF2": 0.12}, {"member": "Re_i in MoSe₂", "note": "HSE06's gap is 1.98 eV. At the charge 0 the same atoms were 0.9 eV lower as another defect, in HSE06, which isn't counted. At the charge -1 the same atoms were 1.3 eV lower as another defect, in r²SCAN+rVV10's rough search, which isn't counted.", "HSE06": 0.48, "screened hybrid": 0.29, "r²SCAN+rVV10": 0.3, "rev-vdW-DF2": 0.19}, {"member": "Re_i in MoTe₂", "note": "HSE06's gap is 1.57 eV.", "HSE06": 0.38, "screened hybrid": 0.44, "r²SCAN+rVV10": 0.43, "rev-vdW-DF2": 0.49}, {"member": "Re_i in HfS₂", "note": "HSE06's gap is 2.18 eV. At the charge 0 the same atoms were 0.1 eV lower as another defect, in HSE06, which isn't counted.", "HSE06": 0.66, "screened hybrid": 0.62, "r²SCAN+rVV10": 0.56, "rev-vdW-DF2": 0.44}, {"member": "Re_i in PtSe₂", "note": "HSE06's gap is 1.98 eV. At the charge 0, r²SCAN+rVV10 has another shape or spin than HSE06, and rev-vdW-DF2 starts from that. At the charge 0 the same atoms were 0.5 eV lower as another defect, in HSE06, which isn't counted.", "HSE06": 0.61, "screened hybrid": 0.61, "r²SCAN+rVV10": 0.59, "rev-vdW-DF2": 0.67}, {"member": "Re_i in SnSe₂", "note": "HSE06's gap is 1.52 eV. At the charge 0 the same atoms were 1.5 eV lower as another defect, in HSE06, which isn't counted.", "HSE06": 0.72, "screened hybrid": 0.69, "r²SCAN+rVV10": 0.61, "rev-vdW-DF2": 0.59}], "agreement": {"margin": 0.1, "all methods": {"on_each_member's_sign": {"agree": 7, "disagree": 0}, "on_each_pair's_order": {"agree": 13, "disagree": 0, "too_close_to_tell": 8}}, "screened hybrid against HSE06": {"on_each_member's_sign": {"agree": 7, "disagree": 0}, "on_each_pair's_order": {"agree": 15, "disagree": 0, "too_close_to_tell": 6}, "mean_difference": -0.0429, "mean_absolute_difference_as_percent_of_the_mean_size": 10.4, "mean_absolute_difference_in_changes_between_members_as_percent_of_their_mean_size": 38.2}, "r²SCAN+rVV10 against HSE06": {"on_each_member's_sign": {"agree": 7, "disagree": 0}, "on_each_pair's_order": {"agree": 15, "disagree": 0, "too_close_to_tell": 6}, "mean_difference": -0.0543, "mean_absolute_difference_as_percent_of_the_mean_size": 12.4, "mean_absolute_difference_in_changes_between_members_as_percent_of_their_mean_size": 40.2}, "rev-vdW-DF2 against HSE06": {"on_each_member's_sign": {"agree": 7, "disagree": 0}, "on_each_pair's_order": {"agree": 13, "disagree": 0, "too_close_to_tell": 8}, "mean_difference": -0.0943, "mean_absolute_difference_as_percent_of_the_mean_size": 25.2, "mean_absolute_difference_in_changes_between_members_as_percent_of_their_mean_size": 78.5}}}]}